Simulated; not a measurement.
{"formula": "C13H14Br2Ti", "space_group": "C2/c", "property": "effective masses", "method": {"name": "r²SCAN+rVV10 without spin–orbit coupling or phonons, as the bare bands' conductivity masses, averaged over each edge's carriers at 300 K", "program": "The DFT code and BoltzTraP2 26.3.1"}, "notes": ["A carrier's mass is the harmonic mean over directions.", "The distance to the next band is the least at one k-point, among the states within 0.1 eV of the edge.", "Coordinates of k are in the reciprocal axes of the conventional cell."], "caution": "The crystal's structure or ground state is in some doubt; see the notes after the results.", "structure": {"cell": {"a": 13.058, "b": 9.601, "c": 10.814, "beta": 112.33}, "sites": [["Ti", "4e", 0, 0.1817, 0.25], ["C", "4e", 0, 0.4984, 0.25], ["C", "8f", 0.0155, 0.3932, 0.1533], ["C", "8f", 0.0237, 0.2002, 0.4837], ["C", "8f", 0.0709, 0.3169, 0.4443], ["C", "8f", 0.0903, 0.2008, 0.0917], ["C", "8f", 0.1024, 0.4109, 0.8145], ["C", "8f", 0.1148, 0.3177, 0.1781], ["H", "8f", 0.0679, 0.1236, 0.5579], ["H", "8f", 0.0905, 0.3403, 0.8869], ["H", "8f", 0.1166, 0.3487, 0.738], ["H", "8f", 0.1491, 0.125, 0.0858], ["H", "8f", 0.158, 0.3433, 0.4827], ["H", "8f", 0.1766, 0.4722, 0.8666], ["H", "8f", 0.1957, 0.3438, 0.2508], ["Br", "8f", 0.1533, 0.008, 0.3473]], "relaxed_in": "r²SCAN+rVV10", "starting_structure": "a measured one from the Crystallography Open Database"}, "values": {"electron_mass_mₑ": 10, "electron_masses_by_direction_mₑ": {"at 5° from [101]": 4.5, "along b": 22, "at 17° from [10−1]": 42}, "electron_density_of_states_mass_mₑ": 11, "effective_density_of_conduction_states_at_300_K_per_cm3": 9.4e+20, "conduction_bottom_at": "near k = (0.68, 0, −0.55)", "distance_to_the_next_conduction_band_eV": 0.0, "hole_mass_mₑ": 4.3, "hole_masses_by_direction_mₑ": {"along c": 2.4, "along b": 3.7, "normal to the bc plane": 48}, "hole_density_of_states_mass_mₑ": 4.8, "effective_density_of_valence_states_at_300_K_per_cm3": 2.7e+20, "valence_top_at": "zone-boundary point k = (1, 0, 0)", "distance_to_the_next_valence_band_eV": 0.05}, "ground_state": {"method": "r²SCAN+rVV10", "program": "dft", "energy_above_hull_meV_per_atom": 114, "magnetic_order": "none"}, "notes_on_the_results": {"notes": ["The conduction band comes within 0.02 eV of its bottom at the zone-boundary point k = (1, 0, 0) too.", "The remaining notes are on the crystal's structure and ground state.", "In our tests on crystals of molecules, so narrow a gap in r²SCAN+rVV10 was typically 25 to 40% narrower than HSE06's."], "on_the_method": {"known_error": "We have no test on crystals of molecules or on bands as narrow as its electrons' and holes', whose masses depend strongly on the functional, and whose real carriers often hop as small polarons."}}, "run_times": {"this_property": ["r²SCAN+rVV10 single point with band energies, 6 runs (60 atoms, 18 k-points): from 11 s (bands at 30 k-points) to 55 s (bands at 320 k-points) on 16 vCPUs, summing to 3.2 min.", "BoltzTraP2, band interpolation and Boltzmann transport (60 atoms, 4 bands, 379 irreducible k-points): 3 s on 4 vCPUs (AMD EPYC).", "Together these used 51 vCPU-minutes."]}}